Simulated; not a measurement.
{"formula": "BaSO4", "space_group": "Cmcm", "property": "electronic permittivity and Born charges", "method": {"name": "HSE06 perturbation theory, with the ions held, on the structure from r²SCAN", "program": "dft", "known_error": "In our tests of HSE06 on 19 crystals without moments, the electronic permittivity was typically 2% from the measured one, and at worst 35% too low."}, "notes": ["The indices and the reflectance, at normal incidence, hold well below the gap and above the vibrations, and the polarisability is by Clausius and Mossotti's relation. A single permittivity is a mean over directions, and the single index and the reflectance follow from the mean electronic permittivity. The principal indices are listed lowest first, and the birefringence is their spread.", "Tensors have x along a and y in the plane of a and b, and a Born tensor is that of the atom at its site's listed position, with a row for each direction of the field. An element's sites are numbered in the structure's order.", "The structure's stability wasn't tested in HSE06.", "The remaining notes are on the crystal's structure and ground state.", "The gap in r²SCAN is typically 20 to 30% too narrow, by our tests."], "values": {"electronic_permittivity": 2.4, "refractive_index": 1.55, "principal_refractive_indices": [1.532, 1.532, 1.583], "birefringence": 0.051, "reflectance_below_the_gap": 0.046, "electronic_polarisability_Å3_per_formula_unit": 7.75, "electronic_permittivity_tensor": [[2.35, 0, 0], [0, 2.51, 0], [0, 0, 2.35]], "born_charges_e": [{"site": "Ba", "mean": 2.69, "tensor": [[2.55, 0, 0], [0, 2.9, 0], [0, 0, 2.63]]}, {"site": "S", "mean": 3.51, "tensor": [[3.37, 0, 0], [0, 3.78, 0], [0, 0, 3.38]]}, {"site": "O1", "mean": -1.58, "tensor": [[-0.88, 0, 0], [0, -1.68, -0.54], [0, -0.53, -2.17]]}, {"site": "O2", "mean": -1.53, "tensor": [[-2.08, 0.35, 0], [0.45, -1.66, 0], [0, 0, -0.84]]}]}, "measured": ["Measured on BaSO4 (barite): refractive index 1.637 (at 589 nm, one index of a birefringent crystal).", "Measured on BaSO4 (baryte, Pnma): refractive index 1.648 (at 589.3 nm, birefringent).", "Measured on BaSO4 (orthorhombic): refractive index 1.637 (single value listed).", "Measured on BaSO4 (baryte, Pnma): size of the birefringence 0.012 (single crystal, at 589 nm).", "Measured on BaSO4 (barytes, Pnma): size of the birefringence 0.012 (at 589 nm, gamma minus alpha)."], "structure": {"cell": {"a": 7.614, "b": 6.875, "c": 7.793}, "sites": [["Ba", "4c", 0, 0.1728, 0.25], ["S", "4c", 0, 0.6721, 0.25], ["O", "8f", 0, 0.2002, 0.5966], ["O", "8g", 0.1574, 0.5453, 0.25]], "relaxed_in": "r²SCAN", "starting_structure": "a calculated one from the Alexandria database"}, "ground_state": {"method": "r²SCAN", "program": "dft", "energy_above_hull_meV_per_atom": 46, "magnetic_order": "none"}, "notes_on_the_results": {"notes": ["The remaining notes are on the crystal's structure and ground state.", "The crystal lies 46 meV per atom above another structure of this formula, a measured one (COD 8107510) in space group Pnma."]}, "run_times": {"this_property": ["HSE06 single point (12 atoms, 16 k-points): 6 s on 16 vCPUs (Intel Xeon).", "HSE06 DFPT permittivity and Born charges with their ground state (12 atoms, 16 k-points, 48-point k-mesh for the field's response in a reduced basis, 72-point k-mesh for the sum of the electric susceptibility, 3×3×3 k-mesh for the exact exchange in that response): 18 min on 32 vCPUs (AMD EPYC).", "Together these used 9.8 vCPU-hours."]}}